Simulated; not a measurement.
{"formula": "Rb2UOS3", "space_group": "Immm", "property": "band gap", "method": {"name": "HSE06, without phonons or spin–orbit coupling, but for the values that name the coupling", "program": "dft", "known_error": "In our three tests on gaps that end in an empty f level, HSE06 without spin–orbit coupling lay 0 to 1.1 eV above the measured optical gap."}, "notes": ["The change that spin–orbit coupling makes to the gap is from HSE06 made self-consistent with it.", "Coordinates of k are in the reciprocal axes of the conventional cell."], "structure": {"cell": {"a": 4.182, "b": 5.269, "c": 16.97}, "sites": [["Rb", "4i", 0, 0, 0.3444], ["U", "2a", 0, 0, 0], ["O", "2b", 0, 0.5, 0.5], ["S", "2d", 0.5, 0, 0.5], ["S", "4i", 0, 0, 0.1462]], "relaxed_in": "r²SCAN+rVV10", "starting_structure": "a calculated one from the Alexandria database"}, "values": {"band_gap_eV": 1.69, "gap_type": "direct", "valence_top_at": "zone-boundary point k = (0.5, 0.5, 0)", "conduction_bottom_at": "zone-boundary point k = (0.5, 0.5, 0)", "least_direct_gap_eV": 1.69, "band_gap_with_spin_orbit_eV": 1.33, "least_direct_gap_with_spin_orbit_eV": 1.33}, "ground_state": {"method": "r²SCAN+rVV10", "program": "dft", "energy_above_hull_meV_per_atom": 44, "band_gap_eV": 0.92, "band_gap_with_spin_orbit_eV": 0.58, "magnetic_order": "none"}, "run_times": {"this_property": ["HSE06 single point with band energies, 2 runs (7 atoms): 23 s (25 k-points, bands at 1 k-point) and 45 s (100 k-points, bands at 3 k-points) on 16 vCPUs.", "HSE06+SOC single point with band energies (7 atoms, 25 k-points, bands at 1 k-point): 2.3 min on 16 vCPUs (Intel Xeon).", "Together these used 55 vCPU-minutes."]}}